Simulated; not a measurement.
{"formula": "TlCrI4", "space_group": "C2/c", "property": "relaxed structure and formation energy", "method": {"name": "r²SCAN+U+rVV10 (U = 1 eV on Cr)", "program": "our DFT code", "known_error": "On oxides and halides with a U in our tests, it missed measured formation enthalpies by 0.03 eV per atom and volumes by 2% on average. Its competing phases and elements may have used any of our builds. Put on one zero, their energies agreed within 0.13 meV per atom in nine of ten, but about one magnetic run in fifty ended in another state."}, "notes": ["A learned potential took the relaxation's first steps, and DFT finished it. No distortion of lower symmetry was looked for, except any that an order of spins or orbitals brings, so the crystal may be unstable against one.", "The values with spin–orbit coupling rest on a further run, with no atom moved and the spins started along c. All the others leave it out. In our tests on six compounds, our DFT code and VASP differed by 0.01 eV per atom on average in the coupling's effect on the formation energy.", "The hull is built from a list of measured and predicted phases of these elements, in the same method. Most of those were relaxed by a learned potential and then loosely by DFT, which in a few left the potential's cell as it was.", "The energies of the metals with a U, and of O₂, F₂ and Cl₂, each have a shift that is fitted to measured formation enthalpies.", "A label such as I1 counts that element's sites, in the structure's order.", "The formation energy is relative to hcp Tl, Cr's fitted energy and solid I₂.", "Our list of phases has no other structure of this formula, so none was compared.", "Its gap is called direct or indirect in the zone of the magnetic cell, which is twice as large as the crystal's primitive cell and folds its bands.", "In our tests on five chlorides and bromides, the gap in r²SCAN with a U was up to 1.5 eV too narrow.", "r²SCAN+U+rVV10 can choose the wrong magnetic order, or give one to a crystal that really has none."], "structure": {"cell": {"a": 10.757, "b": 14.956, "c": 7.068, "beta": 109.41}, "sites": [["Tl", "4e", 0, 0.2261, 0.25], ["Cr", "4e", 0, 0.5665, 0.25], ["I", "8f", 0.1503, 0.436, 0.1527], ["I", "8f", 0.1673, 0.3051, 0.7062]], "relaxed_in": "r²SCAN+U+rVV10 (U = 1 eV on Cr)", "before_relaxation": {"source": "a calculated one from the Alexandria database", "space_group": "C2/c", "cell": {"a": 10.656, "b": 15.781, "c": 7.17, "beta": 106.32}, "sites": [["Tl", "4e", 0, 0.2439, 0.25], ["Cr", "4e", 0, 0.5636, 0.25], ["I", "8f", 0.1471, 0.4402, 0.1345], ["I", "8f", 0.1677, 0.3147, 0.6977]]}}, "values": {"formation_energy_eV_per_atom": -0.532, "energy_above_hull_meV_per_atom": 87, "band_gap_eV": 1.06, "gap_is_direct": false, "least_direct_gap_eV": 1.1, "density_g_per_cm3": 4.73, "volume_Å3_per_atom": 44.69, "magnetic_order": "antiferromagnetic", "kind_of_order_is_decided_in_this_method": true, "net_moment_μB_per_formula_unit": 0.0, "formation_energy_with_spin_orbit_eV_per_atom": -0.495, "band_gap_with_spin_orbit_eV": 0.97, "dimensions_of_bonding": 3, "is_polar": false, "nearest_neighbours_Å": {"Cr–I": 2.72, "Tl–I": 3.34}, "neighbours": {"Tl": "6 I (2 at 3.34, 2 at 3.52 and 2 at 3.70 Å)", "Cr": "6 I (2 at 2.72, 2 at 2.76 and 2 at 2.77 Å) [CrI₆ octahedron, angles 86 to 94°]", "I1": "2 Cr at 2.76 and 2.77 Å (94° apart) and 1 Tl at 3.70 Å", "I2": "1 Cr at 2.72 Å and 2 Tl at 3.34 and 3.52 Å"}, "lowest_mixture_of_other_formulas": [{"formula": "CrI3", "space_group": "P3_112", "share_of_atoms": 0.667, "formation_energy_eV_per_atom": -0.566, "structure_is_from": "the Materials Project"}, {"formula": "TlI", "space_group": "Cmcm", "share_of_atoms": 0.333, "formation_energy_eV_per_atom": -0.724, "structure_is_from": "the Materials Project"}], "energy_above_that_mixture_meV_per_atom": 87}, "notes_on_the_results": {"notes": ["Through its 6 I, Tl shares edges with 2 Tl and 3 Cr, and corners with 2 Cr. Through its 6 I, Cr shares edges with 3 Tl and 2 Cr, and corners with 2 Tl.", "Occupations of the d shells' natural orbitals, out of 1 for each spin, with U = 1 eV on Cr: Cr, majority 0.99 × 3, 0.53, 0.51 and minority 0.25, 0.23, 0.07, 0.06 × 2."]}, "run_times": {"relaxation_and_ground_state": ["The learned potential PET-OMat, first guess at the structure, which DFT may not use (12 atoms): 12 s on 4 vCPUs (AMD EPYC).", "Our DFT code, r²SCAN+U+rVV10 single point, 16 runs (spin-polarised): from 11 s (12 atoms, 48 k-points, light settings) to 60 s (48 atoms, 9 k-points, light settings) on 16 vCPUs (Intel Xeon), summing to 6.2 min.", "Our DFT code, r²SCAN+U+rVV10 relaxation, 5 runs (spin-polarised): from 23 s (12 atoms, 36 k-points, 2 steps) to 89 s (24 atoms, 40 k-points, 2 steps) on 16 vCPUs (Intel Xeon), summing to 3.9 min.", "Our DFT code, r²SCAN+U+rVV10 single point with band energies, 4 runs (24 atoms, spin-polarised): from 32 s (6 k-points, bands at 13 k-points) to 2.2 min (40 k-points, bands at 56 k-points) on 16 vCPUs (Intel Xeon), summing to 6.4 min.", "Our DFT code, r²SCAN+U+rVV10+SOC single point with band energies (24 atoms, 6 k-points, bands at 13 k-points): 1.7 min on 16 vCPUs (Intel Xeon).", "Together these used 4.9 vCPU-hours."]}}